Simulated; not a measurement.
{"formula": "CaAu2(SO4)4", "space_group": "C2/m", "property": "large polarons", "method": {"name": "r²SCAN, by Fröhlich's model and Feynman's solution of it, from the band masses, the Born charges and the vibrations at Γ", "program": "dft", "known_error": "In our tests on six simple semiconductors and halides, the electrons' coupling lay within 20% of the value that follows from measurements in five (listed by Devreese, arXiv:cond-mat/0004497) and was half of it in CuCl (whose measured phonon we took from memory), and holes, edges of d or f bands and compounds of Pb, Bi or Po weren't tested."}, "notes": ["Spin–orbit coupling is left out. Where an edge is made of the levels of Au, other than s levels, it can change that carrier's mass severalfold, and the other values change with the mass.", "Masses are in electron masses, at the polar phonons' energy from each band edge, and α is the Fröhlich coupling. The model leaves out short-range forces, which can trap a carrier whatever its α.", "Here k is in the reciprocal vectors of the cell that is given.", "The remaining notes are on the crystal's structure and ground state.", "In our tests on compounds of Rh, Ir, Pd, Pt or Au with oxygen or a halogen, the gap in r²SCAN was typically 30 to 50% narrower than HSE06's, which may itself be too wide."], "caution": "Some of these results are doubtful; see the notes after them.", "structure": {"cell": {"a": 9.098, "b": 8.933, "c": 8.687, "beta": 110.86}, "sites": [["Ca", "2a", 0, 0, 0], ["Au", "2c", 0, 0, 0.5], ["Au", "2d", 0, 0.5, 0.5], ["S", "8j", 0.1634, 0.2493, 0.7411], ["O", "8j", 0.0168, 0.3479, 0.674], ["O", "8j", 0.1378, 0.1576, 0.8654], ["O", "8j", 0.1691, 0.1527, 0.5972], ["O", "8j", 0.1956, 0.1615, 0.2105]], "relaxed_in": "r²SCAN", "starting_structure": "a guess, made by putting other elements into another crystal's structure, and relaxing or resizing it with learned potentials"}, "values": {"electron_frohlich_coupling": null, "electron_polaron_binding_meV": null, "electron_polaron_mass_m_e": null, "hole_frohlich_coupling": 10.8, "hole_polaron_binding_meV": null, "hole_polaron_mass_m_e": null, "mean_longitudinal_polar_phonon_meV": 53}, "ground_state": {"method": "r²SCAN", "program": "dft", "energy_above_hull_meV_per_atom": 0, "magnetic_order": "none"}, "notes_on_the_results": {"notes": ["ε∞ is 3.13 and ε₀ is 6.38, and 1/ε∞ − 1/ε₀, as a mean over directions, is 0.162. The longitudinal polar modes that screen most lie between 24 and 148 meV. One mean stands for them only roughly.", "Electrons, at a point near k = (0.03, 0.34, 0.48): the conductivity mass is 10, and α uses ⟨√m⟩² = 12. Summed over the polar modes, α is 9.68, and with a mean phonon of 52 meV the length √(ħ/2mω) is 2.5 Å. The polaron is bound by 669 meV, and its mass is 1400. By direction and band, the masses run from about 5.9 to 35 or more, so one mass stands for them only roughly. The polaron's binding and mass are unsure, since so strongly coupled a carrier may well trap itself and hop, which a large polaron's model doesn't describe. None of these numbers for the electrons counts as a value, since in r²SCAN another valley at the zone-boundary point k = (0, 1, 0), or a flat stretch of the band, lies within 0.05 eV of their edge, and the model leaves that out.", "Holes, at Γ: the conductivity mass is 9.3, and α uses ⟨√m⟩² = 14. Summed over the polar modes, α is 10.82, and with a mean phonon of 51 meV the length √(ħ/2mω) is 2.3 Å. The polaron is bound by 779 meV, and its mass is 5900. With the band's anisotropy, the coupling is taken to add to the polaron's mass as α = 14.25 would in a round band. By direction and band, the masses run from about 3.9 to 85 or more, so one mass stands for them only roughly. The polaron's binding and mass count as no value, since so strongly coupled a carrier may well trap itself and hop, which a large polaron's model doesn't describe."]}, "run_times": {"this_property": ["r²SCAN DFPT Γ-point phonons, permittivity and Born charges with their ground state (23 atoms, 45 k-points, further k-points of its own for the field's response): 59 s on 16 vCPUs (AMD EPYC).", "r²SCAN single point with band energies, 4 runs (23 atoms, 32 k-points): from 9 s (bands at 28 k-points) to 30 s (bands at 393 k-points) on 16 vCPUs (AMD EPYC), summing to 70 s.", "r²SCAN single point with band energies, 2 runs (23 atoms, 32 k-points): 13 s (bands at 1 k-point) and 16 s (bands at 8 k-points) on 4 vCPUs (AMD EPYC).", "Together these used 36 vCPU-minutes."]}}